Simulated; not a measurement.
{"material": "amorphous Si₆₈H₂₀N₁₂ at 2.341 g/cm³", "nominal_atomic_percent": {"H": 20.0, "N": 12.0, "Si": 68.0}, "how_its_cells_were_made": "Learned potentials (NEPs) cooled 6 melts of about 116 atoms (starting temperature 2700 to 3100 K) at 5.9 to 27 K/ps, at the stated density. Of several coolings of each, the amorphous one of lowest energy was annealed by the learned potential PET-MAD. The amorphous ones were 6 from NEP89. VASP, in r²SCAN+rVV10 without spin, then relaxed each glass's atoms at 0 K. Springs hindered gas molecules from forming while it was hot. The density is an input. So fast a quench leaves far more dangling bonds than a real film has, and the composition may really crystallise or unmix.", "cell": "Number 1 of 6. One cell's values scatter about the glass's.", "atoms_in_the_cell": {"H": 24, "N": 14, "Si": 80}, "structure": {"method": "A learned potential's quench, last relaxed in r²SCAN+rVV10 by our DFT code.", "cubic_cell_side_angstrom": 12.051, "positions_angstrom": {"H": [[6.77, 7.42, 11.69], [10.64, 5.08, 8.71], [9.6, 4.79, 6.35], [8.15, 10.72, 9.7], [6.24, 11.98, 9.56], [4.97, 0.17, 11.63], [11.13, 11.29, 0.38], [8.98, 6.76, 5.68], [6.3, 3.06, 6.72], [8.75, 9.3, 8.3], [10.17, 5.95, 10.89], [3.94, 0.24, 10.15], [10.31, 7.47, 4.7], [8.07, 0.4, 3.79], [11.71, 5.23, 4.59], [10.4, 4.03, 10.74], [2.15, 3.04, 11.06], [11.87, 6.36, 6.12], [5.12, 3.17, 4.42], [0.13, 2.75, 9.84], [8.74, 6.91, 9.44], [10.09, 10.79, 2.04], [10.13, 7.96, 7.06], [5.39, 10.25, 5.19]], "N": [[10.76, 11.17, 9.84], [1.69, 10.5, 8.85], [0.55, 8.61, 7.23], [0.95, 0.35, 10.94], [0.32, 8.94, 10.64], [6.17, 2.3, 10.72], [10.47, 1.53, 11.38], [9.61, 9.0, 11.05], [2.87, 7.99, 9.67], [3.38, 9.21, 7.14], [7.38, 8.84, 6.19], [0.11, 0.65, 8.23], [9.21, 0.69, 8.03], [10.68, 10.62, 7.02]], "Si": [[11.14, 2.23, 5.52], [2.75, 3.24, 2.38], [7.87, 0.0, 7.13], [8.23, 10.06, 11.03], [2.87, 3.21, 9.75], [0.67, 1.77, 7.04], [0.72, 6.89, 7.19], [7.51, 6.79, 8.6], [11.26, 0.48, 3.96], [2.0, 0.39, 0.29], [10.92, 8.72, 4.18], [6.2, 0.58, 10.9], [7.49, 9.05, 2.64], [9.19, 1.75, 0.53], [10.68, 11.85, 8.25], [0.18, 7.82, 11.98], [3.21, 4.17, 6.67], [2.53, 3.43, 4.65], [8.2, 3.11, 4.09], [1.4, 0.11, 9.27], [7.84, 11.92, 0.31], [1.66, 8.65, 1.51], [10.0, 8.05, 0.43], [6.3, 8.77, 11.2], [1.77, 9.85, 7.23], [11.73, 3.07, 2.27], [4.91, 9.66, 0.76], [4.93, 0.6, 2.79], [8.3, 11.51, 4.92], [1.91, 9.39, 10.17], [0.23, 3.87, 4.38], [9.75, 9.36, 2.31], [0.03, 5.46, 8.86], [3.85, 7.93, 8.2], [9.87, 5.72, 0.3], [0.82, 5.75, 11.02], [7.68, 7.12, 6.29], [10.96, 9.02, 7.66], [1.14, 8.58, 3.78], [9.78, 1.92, 2.76], [5.19, 3.27, 11.83], [1.11, 1.23, 2.32], [12.02, 4.95, 0.97], [7.09, 6.83, 1.79], [2.54, 1.33, 5.68], [7.46, 3.23, 9.98], [6.09, 2.05, 4.24], [7.21, 5.11, 3.39], [4.99, 7.74, 2.11], [2.97, 6.62, 10.81], [2.75, 10.24, 0.2], [8.35, 3.92, 0.06], [10.88, 9.45, 9.95], [4.18, 0.38, 6.99], [6.0, 5.93, 5.18], [1.95, 5.42, 2.21], [2.31, 6.63, 4.31], [6.96, 9.69, 4.77], [6.47, 4.55, 1.24], [7.46, 9.77, 7.69], [3.44, 1.09, 9.03], [3.88, 1.8, 0.97], [3.94, 9.49, 5.52], [4.43, 7.5, 4.35], [10.74, 2.73, 10.14], [9.11, 2.39, 8.45], [2.71, 0.19, 3.66], [5.47, 4.39, 6.87], [6.38, 11.03, 1.88], [6.27, 4.92, 8.95], [11.32, 0.04, 11.21], [5.98, 8.51, 8.95], [6.11, 1.33, 6.45], [3.18, 6.95, 1.04], [4.39, 4.86, 10.3], [1.4, 3.7, 8.08], [9.24, 3.35, 6.26], [1.93, 10.47, 4.88], [10.46, 10.74, 5.28], [2.89, 6.4, 6.66]]}}, "density": {"method": "It's an input.", "g_per_cm3": 2.34}, "pressure": {"method": "The static pressure at that density, in r²SCAN+rVV10 by our DFT code.", "known_error": "It was within 1.5 GPa of VASP's in 19 films. It depends on the quench, and isn't a prediction of a deposited film's stress.", "gpa": 4.3}, "thermal_conductivity": {"method": "Calculated by the harmonic theory of Allen and Feldman, in r²SCAN+rVV10 without spin, by our plane-wave PAW DFT code. That relaxed the cell's atoms again at its volume, to 0.003 eV/Å, and found its force constants by perturbation theory, at 500 eV and the k-point (¼, ¼, ¼). They were interpolated to 4×4×4 wavevectors. The long-ranged forces of the Born charges are left out in this cell, where the filled and empty levels at that k-point, which may be a defect's, lie within 0.5 eV, and the levels there are smeared by 0.05 eV. A mode's diffusivity sums its couplings to the others by the heat flux, and we gave that sum's delta function a Gaussian's standard deviation of 1.2 meV, which is four spacings of the lower half of the modes. The modes have Bose–Einstein statistics, and the structure is frozen at every temperature. Anharmonicity, the long free paths of sound waves, any electrons' heat and a film's interfaces are left out.", "known_error": "It failed its check, and can read far too low. For 17 films of silicon nitride, silicon and carbon at room temperature, it gave a median 0.7 of the measured value, and 0.4 to 1.0 for eight in ten. It told them apart no better than one constant does. Hydrogenated silicon came out at a third of the measured value, and a bulk diamond-like carbon at under a tenth. Three carbon films read 0.8 to 1.5 at room temperature, and 0.4 to 0.9 at 100 K.", "cautions": ["Some of these results are doubtful; see the notes after them."], "at_300_k_w_per_m_k": 0.622, "along_x_y_and_z_at_300_k_w_per_m_k": [0.587, 0.594, 0.686], "by_temperature_w_per_m_k": {"100 K": 0.355, "150 K": 0.472, "200 K": 0.545, "250 K": 0.592, "300 K": 0.622, "400 K": 0.658, "500 K": 0.676, "600 K": 0.687}, "notes_on_the_results": {"cautions": ["In this cell, halving or doubling the Gaussian changes the value at 100 K by 10%."]}}, "run_times": ["r²SCAN+rVV10 relaxation, perturbation theory and Allen–Feldman sums in our DFT code (118 atoms): 1,965 s on 16 vCPUs (AMD EPYC)."]}